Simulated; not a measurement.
{"formula": "Zr3O3N2", "space_group": "Cm", "property": "point defect", "of": {"defect": "O vacancy", "site": ["O", "2a", 0.9018, 0, 0.5503]}, "method": {"name": "DD-RSH-CAM supercell at one k-point, with the atoms held where r²SCAN left them after a search in PBEsol, and corrected for its size", "program": "VASP 6.6.1, with our DFT code for the band gap and the permittivities, and pydefect 0.10.1 for the correction", "known_error": "Seven anion vacancies' levels were 0.2 eV from measured ones on average."}, "notes": ["VASP then ran DD-RSH-CAM on three of the defect's structures and on the perfect cell, with the atoms held. Those are the states that were stable in r²SCAN or might become so, and the hybrid hasn't tested any other charge. The valence-band top is the perfect cell's highest level, moved by r²SCAN's step from its k-point to the true top, and the gap of 4.6 eV is DD-RSH-CAM's by our DFT code. DD-RSH-CAM's share of exact exchange falls from 100% at short range to 18% at long range, which is the inverse of the crystal's electronic permittivity, and is half way between at 0.4 Å. Where a band edge is made of d levels whose shell isn't full, DD-RSH-CAM's gap can be far too wide: by 1 to 3 eV in the monoxides from MnO to NiO (Liu et al., 2020, J. Phys.: Condens. Matter 32, 015502). In our tests it is 0.7 eV too wide in TiO₂, whose shell is empty, and in LiCoO₂, whose cobalt has no moment, it is 6.5 eV where HSE06 gives 4.2.", "The remaining notes are on the crystal's structure and ground state.", "The gap in r²SCAN is typically 20 to 30% too narrow, by our tests."], "caution": "Some of these results are doubtful; see the notes after them.", "structure": {"cell": {"a": 10.599, "b": 4.053, "c": 10.655, "beta": 90.39}, "sites": [["Zr", "2a", 0, 0, 0], ["Zr", "2a", 0.0025, 0, 0.3707], ["Zr", "2a", 0.0473, 0, 0.6823], ["Zr", "2a", 0.665, 0, 0.1903], ["Zr", "2a", 0.7147, 0, 0.4939], ["Zr", "2a", 0.7173, 0, 0.8711], ["O", "2a", 0.5504, 0, 0.0058], ["O", "2a", 0.6104, 0, 0.6866], ["O", "2a", 0.8093, 0, 0.046], ["O", "2a", 0.8124, 0, 0.3187], ["O", "2a", 0.8975, 0, 0.8155], ["O", "2a", 0.9018, 0, 0.5503], ["N", "2a", 0.0934, 0, 0.1785], ["N", "2a", 0.1531, 0, 0.8607], ["N", "2a", 0.1578, 0, 0.516], ["N", "2a", 0.5596, 0, 0.3595]], "relaxed_in": "r²SCAN", "starting_structure": "a calculated one from the Materials Project"}, "values": {"host_band_gap_eV": 4.59, "stable_charges": [2, 1, 0], "further_charges_may_be_stable": true, "transition_levels": [{"charges": "+2/+1", "above_valence_band_eV": 2.72, "below_conduction_band_eV": 1.87}, {"charges": "+1/0", "above_valence_band_eV": 3.38, "below_conduction_band_eV": 1.21}]}, "ground_state": {"method": "r²SCAN", "program": "our DFT code", "energy_above_hull_meV_per_atom": 3, "magnetic_order": "none"}, "notes_on_the_results": {"notes": ["Charges from +2 to 0 were calculated, in a supercell of 80 atoms whose images lie 10.6 Å apart. There, at one mean-value k-point, away from Γ, VASP relaxed eight defect structures with PBEsol, and then, with r²SCAN, the best at each charge that the defect held. A relaxation stops, often at its first step in the second functional, once it is predicted to gain under 4 meV more in the first or 8 meV in the second, and that gain is counted. One that runs out of steps may have up to 50 meV left. The size correction (after Kumagai and Oba) uses a static permittivity of 13 to 25 by axis. Of three sites it is on the one that is lowest at a charge of +2, by 0.57 and 1.14 eV in PBEsol. Its other charges were started only there, and on another site its levels may differ. Of the six sites that O has, only three were calculated.", "As the Fermi level rises through the gap, the defect's charge goes from +2 to +1, then 0. (+2/+1) lies 2.72 eV above the valence-band top and 1.87 eV below the conduction-band bottom. (+1/0) lies 3.38 eV above the valence-band top and 1.21 eV below the conduction-band bottom. No negative state was found to be stable in the gap.", "Counting from the valence-band top, the study from r²SCAN's energies, in HSE06's gap of 3.9 eV, has (+2/+1) at 2.19 eV; (+1/0) at 2.90 eV. That puts (+2/+1) 1.69 eV and (+1/0) 0.98 eV below HSE06's conduction-band bottom.", "At a charge of +2, its 3 nearest Zr (at first 2.07 to 2.20 Å away) move about 0.25 Å outwards. At a charge of +1, with one unpaired electron and 68% of the atoms' spin on three Zr, its 3 nearest Zr (at first 2.07 to 2.20 Å away) move about 0.1 Å outwards. At a charge of 0, its 3 nearest Zr (at first 2.07 to 2.20 Å away) move by under 0.05 Å on average.", "At a charge of +1, DD-RSH-CAM leaves a force of 0.8 eV/Å, net of any in the perfect cell, on an atom, so that state might gain up to some tenths of an eV by relaxing.", "No run was made at a negative charge, since the search stops where PBEsol shows no level of the defect's own for more electrons, so such a state isn't ruled out."]}, "run_times": {"this_property": ["Our DFT code, r²SCAN DFPT permittivity and Born charges with their ground state (16 atoms, 48 k-points, further k-points of its own for the field's response): 18 s on 16 vCPUs (AMD EPYC).", "Our DFT code, RPA@r²SCAN dielectric matrix at one q-point with its ground state (16 atoms, 3 k-points, 955 empty bands, 150 eV screening cutoff): 29 s on 16 vCPUs (AMD EPYC).", "Our DFT code, DD-RSH-CAM single point (16 atoms, 24 k-points): 56 s on 16 vCPUs (AMD EPYC).", "Our DFT code, DD-RSH-CAM's screened stand-in single point with band energies (16 atoms, 24 k-points, bands at 4 k-points): 1.8 min on 16 vCPUs (AMD EPYC).", "Our DFT code, r²SCAN single point (16 atoms, 48 k-points): 8 s on 4 vCPUs (AMD EPYC).", "Our DFT code, HSE06 single point with band energies (16 atoms, 24 k-points, bands at 4 k-points): 72 s on 16 vCPUs (AMD EPYC).", "Our DFT code, r²SCAN single point with band energies (16 atoms, 98 k-points, bands at 4 k-points): 15 s on 4 vCPUs (AMD EPYC).", "Our DFT code, r²SCAN DFPT Γ-point phonons, permittivity and Born charges with their ground state (16 atoms, 48 k-points, further k-points of its own for the field's response): 48 s on 16 vCPUs (AMD EPYC).", "pydefect, finite-size charge corrections, 10 runs: 2 to 3 s each on 4 vCPUs, summing to 22 s.", "Its runs, timed or not, include those on the perfect crystal, and the semilocal search for the defect's structures."]}}